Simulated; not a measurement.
{"material": "amorphous SiO₂", "defect": "Pt in place of Si", "method": "These results are calculated by density functional theory, in the hybrid HSE06 unless a key names another functional. The film is modelled by 6 periodic cells, with no surface, which were chosen from 12 for a low energy, a wide gap and few dangling bonds. First the learned potential PET-MAD-S 1.6 quenched them from the melt at about 80 K/ps, with springs to keep hot anions from pairing. r²SCAN then aged each by keeping whichever of over 100 local disturbances lowered it, and r²SCAN+rVV10 relaxed it to zero stress. Plain r²SCAN then relaxed its atoms once more. Each site is a random Si atom of a cell. The film only relaxes about the defect, and isn't melted or annealed with it, so an impurity that was there during growth may be bonded otherwise. Our plane-wave PAW DFT code relaxed each charge at fixed volume and spin, first in r²SCAN (500 eV) from distorted starts and from the neighbouring charges' structures, and then in HSE06 (450 eV) from the best of those, at the k-point (¼, ¼, ¼), with Γ too for the band edges. Spin–orbit coupling and zero-point motion are left out. Charged cells have Kumagai and Oba's correction, and vertical levels that of Gake et al., both in our own code, with the film's dielectric constants from perturbation theory in r²SCAN, at Γ in one to three of its cells.", "known_error": "In our tests, mostly on vacancies, H and main-group guests in oxides and nitrides, a site's thermodynamic level in HSE06 moved by 0.05 eV in VASP at the same structures (root mean square), by 0.2 in a cell four times as large, and by 0.2 with 60% more starts, which moved a mean of six sites by 0.1. Most hardly moved, and a few by 1 eV or more. Those starts moved HSE06's vertical levels by 0.4 eV, and formation energies in both HSE06 and r²SCAN by 0.2, apart from two sites in Si₃N₄. Where we compared them, HSE06's gaps of such cells lay from about 1.5 eV under measured ones (SiO₂ and AlN) to about 1 over (Nb₂O₅), so whether a level near an edge is in a real film's gap isn't settled.", "check_against_measurements": "In HSE06, eleven vertical levels in amorphous oxides were 0.9 eV from measured absorption, photoemission and detrapping energies (root mean square), which misses our bar of 0.6, though an absorption also has the attraction that these leave out. The error in a change was 1.2 eV, against 2.1 for predicting none. HSE06's thermodynamic levels in two silicate glasses failed against redox potentials in melts: under 80% of pairs were in order, and changes were worse than predicting none. A melt compensates each charge and these cells don't, and the errors follow the defect's charge, by about 1 eV for each unit.", "warnings": ["Some of these results are doubtful; see the notes after them."], "definitions": "A level is the Fermi level at which two relaxed charges are equal in energy, whatever barrier lies between them. A vertical level keeps the atoms of its first charge, and has no attraction between electron and hole. Each method's edges are its own highest filled and lowest empty levels of the same cell with nothing added. They can be tail states, and they and the film's own traps can lie on the miscoordinated atoms that a fast quench leaves. U is the level at which a charge gains an electron less that at which it loses one. It is given only at sites where every carrier is on or beside the defect, and the spin on the Pt changes in both steps with no bond between anions made or broken, so its mean needn't be the difference of the mean levels. A carrier counts as spread if under about half of it lies in a sphere of 15 atoms' volume. So small a cell can't hold a shallow, hydrogen-like state. A state with no unpaired electron is spin-restricted. Each method has its own state of each charge, which is the lowest that it found, except that one with a spread carrier has to be 0.7 eV lower to count, and one with a carrier trapped elsewhere 0.5 eV. Charges that weren't tried can be lower, as the film itself can trap further carriers. A bond is any contact within 0.45 Å of the covalent radii's sum that no third atom bridges at over 80°. Formation energies have the Fermi level at the method's own valence edge, and exchange atoms with fcc Pt and Si. They leave out what the glass itself gained, where undoing the defect shows a gain. If the Pt held all the change, its formal valence would be the charge plus 4.", "charges_tried": ["+1", "0", "−1", "−2"], "charges_left_out_as_too_large_for_the_cell": ["−3", "−4"], "sites": 6, "levels": [{"charges": "+1/0", "above_valence_edge_in_hse06_ev": {"mean": 1.14, "standard_deviation": 0.1, "sites": 6}, "below_conduction_edge_in_hse06_ev": {"mean": 6.36, "standard_deviation": 0.1, "sites": 6}, "above_valence_edge_by_site_in_hse06_ev": [1.14, 1.2, 1.03, 1.3, 1.09, 1.06], "above_valence_edge_in_r2scan_ev": {"mean": 0.6, "standard_deviation": 0.08, "sites": 6}}, {"charges": "0/−1", "above_valence_edge_in_hse06_ev": {"mean": 3.5, "standard_deviation": 0.39, "sites": 6}, "below_conduction_edge_in_hse06_ev": {"mean": 3.99, "standard_deviation": 0.41, "sites": 6}, "above_valence_edge_by_site_in_hse06_ev": [3.36, 3.3, 3.54, 3.48, 4.22, 3.11], "above_valence_edge_in_r2scan_ev": {"mean": 2.79, "standard_deviation": 0.32, "sites": 6}}, {"charges": "−1/−2", "above_valence_edge_in_hse06_ev": {"mean": 5.22, "standard_deviation": 0.41, "sites": 6}, "below_conduction_edge_in_hse06_ev": {"mean": 2.28, "standard_deviation": 0.38, "sites": 6}, "above_valence_edge_by_site_in_hse06_ev": [5.65, 5.55, 4.58, 5.2, 4.92, 5.39], "above_valence_edge_in_r2scan_ev": {"mean": 4.48, "standard_deviation": 0.38, "sites": 6}}], "vertical_levels": [{"from_charge": "+1", "to_charge": "0", "above_valence_edge_in_hse06_ev": {"mean": 2.12, "standard_deviation": 0.15, "sites": 6}, "below_conduction_edge_in_hse06_ev": {"mean": 5.38, "standard_deviation": 0.15, "sites": 6}, "above_valence_edge_by_site_in_hse06_ev": [2.16, 2.07, 1.98, 2.4, 2.03, 2.06]}, {"from_charge": "0", "to_charge": "+1", "above_valence_edge_in_hse06_ev": {"mean": 0.2, "standard_deviation": 0.09, "sites": 6}, "below_conduction_edge_in_hse06_ev": {"mean": 7.29, "standard_deviation": 0.09, "sites": 6}, "above_valence_edge_by_site_in_hse06_ev": [0.19, 0.34, 0.15, 0.15, 0.25, 0.1]}, {"from_charge": "0", "to_charge": "−1", "above_valence_edge_in_hse06_ev": {"mean": 4.71, "standard_deviation": 0.62, "sites": 6}, "below_conduction_edge_in_hse06_ev": {"mean": 2.78, "standard_deviation": 0.64, "sites": 6}, "above_valence_edge_by_site_in_hse06_ev": [4.32, 4.26, 4.73, 4.89, 5.84, 4.23]}, {"from_charge": "−1", "to_charge": "0", "above_valence_edge_in_hse06_ev": {"mean": 2.23, "standard_deviation": 0.25, "sites": 6}, "below_conduction_edge_in_hse06_ev": {"mean": 5.27, "standard_deviation": 0.24, "sites": 6}, "above_valence_edge_by_site_in_hse06_ev": [2.4, 2.34, 2.36, 1.79, 2.4, 2.07]}, {"from_charge": "−1", "to_charge": "−2", "above_valence_edge_in_hse06_ev": {"mean": 6.76, "standard_deviation": 0.4, "sites": 6}, "below_conduction_edge_in_hse06_ev": {"mean": 0.73, "standard_deviation": 0.41, "sites": 6}, "above_valence_edge_by_site_in_hse06_ev": [6.8, 6.7, 7.29, 6.29, 7.13, 6.37]}, {"from_charge": "−2", "to_charge": "−1", "above_valence_edge_in_hse06_ev": {"mean": 4.11, "standard_deviation": 0.58, "sites": 6}, "below_conduction_edge_in_hse06_ev": {"mean": 3.38, "standard_deviation": 0.55, "sites": 6}, "above_valence_edge_by_site_in_hse06_ev": [4.68, 4.55, 3.42, 4.18, 3.37, 4.48]}], "u_by_charge_in_hse06_ev": {"0": {"mean": 2.37, "standard_deviation": 0.41, "sites": 6}, "−1": {"mean": 1.72, "standard_deviation": 0.7, "sites": 6}}, "states_in_hse06": [{"charge": "+1", "sites_by_where_its_carriers_lie": {"on or beside the defect": 6}, "sites_where_it_is_the_lowest_of_the_charges_tried_somewhere_in_the_gap": 6, "sites_by_unpaired_electrons": {"3": 3, "1": 3}, "sites_by_element_with_most_spin": {"Pt": 4, "O": 2}, "spin_on_the_added_Pt_where_the_state_has_unpaired_electrons": {"mean": 0.8, "standard_deviation": 0.5, "sites": 6}, "bonds_of_the_added_Pt": {"O": {"mean_number": 4.3, "mean_length_angstrom": 1.91}}, "formation_energy_in_r2scan_ev": {"mean": 9.51, "standard_deviation": 0.34, "sites": 6}}, {"charge": "0", "sites_by_where_its_carriers_lie": {"on or beside the defect": 6}, "sites_where_it_is_the_lowest_of_the_charges_tried_somewhere_in_the_gap": 6, "sites_by_unpaired_electrons": {"2": 4, "0": 2}, "sites_by_element_with_most_spin": {"Pt": 3, "O": 1}, "spin_on_the_added_Pt_where_the_state_has_unpaired_electrons": {"mean": 0.96, "standard_deviation": 0.09, "sites": 4}, "bonds_of_the_added_Pt": {"O": {"mean_number": 4.3, "mean_length_angstrom": 1.95}}, "formation_energy_in_r2scan_ev": {"mean": 10.11, "standard_deviation": 0.31, "sites": 6}}, {"charge": "−1", "sites_by_where_its_carriers_lie": {"on or beside the defect": 6}, "sites_where_it_is_the_lowest_of_the_charges_tried_somewhere_in_the_gap": 6, "sites_by_unpaired_electrons": {"1": 6}, "sites_by_element_with_most_spin": {"Pt": 6}, "spin_on_the_added_Pt_where_the_state_has_unpaired_electrons": {"mean": 0.63, "standard_deviation": 0.02, "sites": 6}, "bonds_of_the_added_Pt": {"O": {"mean_number": 4.2, "mean_length_angstrom": 1.99}}, "formation_energy_in_r2scan_ev": {"mean": 12.91, "standard_deviation": 0.15, "sites": 6}}, {"charge": "−2", "sites_by_where_its_carriers_lie": {"on or beside the defect": 6}, "sites_where_it_is_the_lowest_of_the_charges_tried_somewhere_in_the_gap": 6, "sites_by_unpaired_electrons": {"0": 6}, "bonds_of_the_added_Pt": {"O": {"mean_number": 3.8, "mean_length_angstrom": 2.02}}, "formation_energy_in_r2scan_ev": {"mean": 17.38, "standard_deviation": 0.44, "sites": 6}}], "film": {"cells": 6, "atoms_in_a_cell": {"O": 72, "Si": 36}, "atoms_of_all_its_cells_by_number_of_bonds_in_r2scan": {"O": {"2": 432}, "Si": {"4": 216}}, "density_in_r2scan_rvv10_g_per_cm3": 2.26, "static_dielectric_constant_in_r2scan": 3.8, "electronic_dielectric_constant_in_r2scan": 2.14, "gap_in_hse06_ev": 7.49, "gap_in_r2scan_ev": 6.37, "cells_found_to_trap_one_hole_stably_with_nothing_added_in_hse06": "2 of 6", "cells_found_to_trap_one_electron_stably_with_nothing_added_in_hse06": "1 of 6"}, "notes_on_the_results": {"warnings": ["HSE06 often shares a hole between two O in silica, as at five of our six sites of Al there, where spin resonance finds it on one."]}, "run_times": ["a batch of r²SCAN relaxations in our DFT code, 104 runs (108 atoms): 15 to 1,208 s each on 16 vCPUs (AMD EPYC, Intel Xeon).", "a batch of r²SCAN single points in our DFT code, 6 runs (108 atoms): 9 to 12 s each on 16 vCPUs (AMD EPYC).", "a batch of HSE06 relaxations in our DFT code, 37 runs (108 atoms): 73 to 2,636 s each on 16 vCPUs (AMD EPYC, Intel Xeon).", "a batch of HSE06 single points in our DFT code, 12 runs (108 atoms): 28 to 1,484 s each on 16 vCPUs (AMD EPYC)."]}